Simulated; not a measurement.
{"formula": "Sr2Ag4Zn5", "space_group": "Fmmm", "property": "plasma frequency and Fermi velocity", "method": {"name": "r²SCAN", "program": "The DFT code and BoltzTraP2 26.3.1", "known_error": "In our tests on 28 metals, its plasma frequencies missed the measured ones by 13% in the median and were mostly too high, most of all in the magnets Fe and FeSn, at 1.7 and 2.6 times the measured."}, "notes": ["BoltzTraP2 interpolated the bands from 3449 irreducible k-points. The sums over the Fermi surface are at 300 K, without spin–orbit coupling. The plasma frequency is Drude's, unscreened. All electrons are taken to have one mean free path λ, which isn't calculated. Correlations that make electrons heavier are left out."], "values": {"plasma_frequency_eV": 5.09, "rms_fermi_velocity_1e5_m_per_s": 6.44, "resistivity_times_mean_free_path_1e-16_ohm_m2": 13.4, "lowest_plasma_frequency_eV": 4.67, "highest_plasma_frequency_eV": 5.72, "resistivity_times_mean_free_path_along_best_axis_1e-16_ohm_m2": 10.4, "resistivity_times_mean_free_path_along_worst_axis_1e-16_ohm_m2": 15.7}, "structure": {"cell": {"a": 5.57, "b": 9.658, "c": 17.019}, "sites": [["Sr", "8i", 0, 0, 0.3608], ["Ag", "16m", 0, 0.1618, 0.1276], ["Zn", "4a", 0, 0, 0], ["Zn", "8e", 0.25, 0.25, 0], ["Zn", "8f", 0.25, 0.25, 0.25]], "relaxed_in": "r²SCAN", "starting_structure": "a calculated one from the Alexandria database"}, "ground_state": {"method": "r²SCAN", "program": "dft", "energy_above_hull_meV_per_atom": 43, "magnetic_order": "none"}, "notes_on_the_results": {"notes": ["The plasma frequency is 5.72 eV along c, 4.81 along b and 4.67 along a, with a root mean square of 5.09. On their own k-mesh, these sums have 0.50 states per eV and atom at the Fermi level.", "The resistivity times λ is 10.4 × 10⁻¹⁶ Ω m² along c, 15.7 along a and 15.7 along b, with a harmonic mean of 13.4."]}, "run_times": {"this_property": ["r²SCAN single point with band energies, 11 runs (11 atoms, 192 k-points): from 11 s (bands at 70 k-points) to 40 s (bands at 1,150 k-points) on 16 vCPUs (AMD EPYC), summing to 4.7 min.", "BoltzTraP2, band interpolation and Boltzmann transport, 4 runs (11 atoms): from 7 s (6 bands, 70 irreducible k-points) to 14 s (7 bands, 1,144 irreducible k-points) on 4 vCPUs (AMD EPYC), summing to 43 s.", "BoltzTraP2, band interpolation and Boltzmann transport (11 atoms, 7 bands, 3,449 irreducible k-points): 52 s on 32 vCPUs (AMD EPYC).", "Together these used 1.8 vCPU-hours."]}}